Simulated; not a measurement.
{"formula": "Li2MgSi", "space_group": "P-43m", "property": "point defect", "of": {"defect": "Si vacancy"}, "method": {"name": "DD-RSH-CAM supercell at one k-point, with the atoms held where r²SCAN left them after a search in PBEsol, and corrected for its size", "program": "VASP 6.6.1, with our DFT code for the band gap and the permittivities, and pydefect 0.10.1 for the correction", "known_error": "Seven anion vacancies' levels were 0.2 eV from measured ones on average."}, "notes": ["A shallow level's depth isn't the hybrid's own, since the model takes its mass and permittivity from the study in r²SCAN.", "The remaining notes are on the crystal's structure and ground state.", "A real form can lie above another if it is made at high pressure or temperature. DFT can also misrank two forms, as r²SCAN puts rutile above anatase, and hcp Co above bcc."], "caution": "Some of these results are doubtful; see the notes after them.", "structure": {"cell": {"a": 6.348}, "sites": [["Li", "1a", 0, 0, 0], ["Li", "3d", 0.5, 0, 0], ["Li", "4e", 0.227, 0.227, 0.227], ["Mg", "1b", 0.5, 0.5, 0.5], ["Mg", "3c", 0, 0.5, 0.5], ["Si", "4e", 0.7526, 0.7526, 0.7526]], "relaxed_in": "r²SCAN", "starting_structure": "a calculated one from the Materials Project"}, "values": {"host_band_gap_eV": 0.44, "stable_charges": [2, 1, 0], "further_charges_may_be_stable": true, "transition_levels": [{"charges": "+2/+1", "above_valence_band_eV": 0.37, "below_conduction_band_eV": 0.07, "kind": "shallow donor"}, {"charges": "+1/0", "above_valence_band_eV": 0.43, "below_conduction_band_eV": 0.02, "kind": "shallow donor"}]}, "ground_state": {"method": "r²SCAN", "program": "our DFT code", "energy_above_hull_meV_per_atom": 7, "magnetic_order": "none"}, "notes_on_the_results": {"notes": ["Those differ slightly, which adds to the error of any difference between the runs, and can by itself fail a check.", "Charges from +4 to +2 were calculated, in a supercell of 64 atoms whose images lie 11.0 Å apart. There, at one mean-value k-point, away from Γ, VASP relaxed five defect structures with PBEsol, and then, with r²SCAN, the best at each charge that the defect held. A relaxation stops, often at its first step in the second functional, once it is predicted to gain under 4 meV more in the first or 8 meV in the second, and that gain is counted. One that runs out of steps may have up to 50 meV left. The size correction (after Kumagai and Oba) uses a static permittivity of 25, from our DFT code's perturbation theory with r²SCAN. That functional gives this crystal a direct gap of only 0.46 eV, so the permittivity is a rough one, from a coarse k-mesh that avoids the points of high symmetry.", "VASP then ran DD-RSH-CAM on one of the defect's structures and on the perfect cell, with the atoms held. Those are the states that were stable in r²SCAN or might become so, and the hybrid hasn't tested any other charge. The valence-band top is the perfect cell's highest level, moved by r²SCAN's step from its k-point to the true top, and the gap of 0.4 eV is DD-RSH-CAM's by our DFT code. DD-RSH-CAM's share of exact exchange falls from 100% at short range to 7% at long range, which is the inverse of the crystal's electronic permittivity, and is half way between at 0.4 Å.", "As the Fermi level rises through the gap, the defect's charge goes from +2 to +1, then 0. (+2/+1) is shallow: no supercell had that charge, and a hydrogen-like model with a calculated band mass of 0.82 free-electron masses binds it by roughly 0.071 eV. (+1/0) is shallow: no supercell had that charge, and a hydrogen-like model with a calculated band mass of 0.82 free-electron masses binds it by roughly 0.018 eV. No negative state was found to be stable in the gap.", "Counting from the valence-band top, the study from r²SCAN's energies, in HSE06's gap of 0.5 eV, has (+2/+1) shallow, about 0.071 eV from the conduction-band bottom by a hydrogen-like model; (+1/0) shallow, about 0.018 eV from the conduction-band bottom by a hydrogen-like model.", "At a charge of +2, its 7 nearest Li (at first 2.72 to 3.02 Å away) move by up to 0.3 Å outwards, and its 4 nearest Mg (at first 2.76 Å away) move by under 0.05 Å on average.", "No run was made at a charge of +1 and 0, so a deeper state there isn't ruled out. No run was made at a negative charge, since the search stops where PBEsol shows no level of the defect's own for more electrons, so such a state isn't ruled out.", "The remaining notes are on the crystal's structure and ground state.", "The crystal lies 7 meV per atom above another structure of this formula, one from our own calculations in space group P6_3mc.", "In r²SCAN, a gap as narrow as this crystal's is often half the real one, or less."]}, "run_times": {"this_property": ["Our DFT code, r²SCAN DFPT permittivity and Born charges with their ground state (16 atoms, 256 k-points, 18×18×18 k-mesh for the density and further k-points of its own for the field's response): 50 s on 16 vCPUs (AMD EPYC).", "Our DFT code, RPA@r²SCAN dielectric matrix at one q-point with its ground state (16 atoms, 4 k-points, 1,067 empty bands, 150 eV screening cutoff): 22 s on 16 vCPUs (AMD EPYC).", "Our DFT code, DD-RSH-CAM single point (16 atoms, 54 k-points): 25 s on 16 vCPUs (AMD EPYC).", "Our DFT code, DD-RSH-CAM's screened stand-in single point with band energies (16 atoms, 54 k-points, bands at 2 k-points): 50 s on 16 vCPUs (AMD EPYC).", "Our DFT code, r²SCAN single point (16 atoms, 54 k-points): 8 s on 4 vCPUs (AMD EPYC).", "Our DFT code, HSE06 single point with band energies (16 atoms, 54 k-points, bands at 2 k-points): 37 s on 16 vCPUs (AMD EPYC).", "Our DFT code, r²SCAN single point with band energies (16 atoms, 5×5×5 k-mesh, bands at 4 k-points): 8 s on 4 vCPUs (AMD EPYC).", "Our DFT code, r²SCAN DFPT permittivity and Born charges with their ground state (16 atoms, 32 k-points): 2.0 min on 4 vCPUs (AMD EPYC).", "Our DFT code, r²SCAN DFPT Γ-point phonons with their ground state (16 atoms, 32 k-points): 2.8 min on 16 vCPUs (AMD EPYC).", "pydefect, finite-size charge corrections, 7 runs: 2 s each on 4 vCPUs (AMD EPYC), summing to 14 s.", "Its runs, timed or not, include those on the perfect crystal, and the semilocal search for the defect's structures."]}}